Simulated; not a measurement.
{"title": "A matched pair for the selective deposition of Ru: Ru(PhEt)(Et-chd), with SiMe₃(NMe₂) as the inhibitor, on Ru(0001) and on SiO₂", "precursor": "Ru(PhEt)(Et-chd) [(1-ethyl-1,4-cyclohexadiene)(ethylbenzene)ruthenium]", "inhibitor": "SiMe₃(NMe₂) [(dimethylamino)trimethylsilane]", "co-reactant": "H₂ [hydrogen]", "series": ["Selective deposition: each precursor, after SiMe₃(NMe₂) [(dimethylamino)trimethylsilane], on two surfaces. The first is bare Ru(0001), and the second is amorphous SiO₂ with 4.1 OH per nm²", "Selective deposition: Ru(PhEt)(Et-chd) [(1-ethyl-1,4-cyclohexadiene)(ethylbenzene)ruthenium], after each inhibitor, on two surfaces. The first is bare Ru(0001), and the second is amorphous SiO₂ with 4.1 OH per nm²"], "method": "Plane-wave PAW DFT, on periodic slabs. Learned potentials quenched any glass and proposed the poses and paths, and r²SCAN+rVV10 refined the lowest, so it gives the structures, bond lengths and charges. The other functionals' energies are single points on those structures, with hybrids only where the slab has a gap. A lower pose or path may exist, and only a few sorts of first reaction were searched. On a layer those were up to three sorts at what is left of the surface, and one attack on the inhibitor.", "known_errors": "Such calculations failed our test of whether they predict a measured selectivity. A kinetic rule, which we fixed beforehand, turned their energies into a call of growth on one surface, on the other, or with no selectivity. It was right for 22 of 50 published cases (44%), where always saying “no selectivity” is right for 25. Of the 25 selective cases it got 6 and had 3 backwards, and it called 9 of the other 25 selective. Where all the functionals agreed it was right for 19 of 38. On 24 further cases it got 11, as does that same guess. This tests the slabs, the energies and that rule together, and says nothing of any one energy's accuracy. The simpler comparisons of rates that are given here weren't tested themselves, and neither they nor the methods' agreement should be read as a forecast of whether or where a film grows. Each surface is one small, ideal patch, which is taken to stay as it is. A rate is that of the most reactive site that was found, however scarce, so a face with few such sites can seem as reactive as one with many. Steps, grain boundaries, dirt, later reactions, the precursor's decomposition in the gas and the growth of nuclei are left out, so a ratio of first steps' rates isn't a film's selectivity. This method's transition states missed our check against measurements: r²SCAN+rVV10 put 18 of 19, mostly of small molecules on silicon and metals, lower against the gas than experiments do, and was off by 0.38 eV on average (76% of their mean size, or 3.7 decades in a rate at 250 °C), and rev-vdW-DF2 by 0.30 eV (59%). A second check judged r²SCAN+rVV10's mean errors by pass marks that we fixed beforehand. Its measurements are mostly of small molecules, and its desorptions mostly of weakly bound ones, near 200 K. The 55 free-energy barriers to desorption from metals were 22% off, mostly too high, which passes, but is no better than guessing one value for all (rev-vdW-DF2 was 30% off, mostly too low, and misses). Without Au and Ag r²SCAN+rVV10's error is 32%, which would miss. The 31 on bare oxides and graphite were 18% off, which passes (rev-vdW-DF2 was 29% off, and misses). The 20 prefactors of desorption were 1.5 decades off, mostly too high, which only just passes, but is no better than guessing one value for all. The 16 free-energy barriers to a first reaction on metals were 26% off, mostly too low, which misses (rev-vdW-DF2 was 26% off, mostly too low, and misses). The 14 free-energy barriers to a layer's decomposition on metals were 51% off, mostly too high, which misses, and is no better than guessing one value for all (rev-vdW-DF2 was 50% off, and misses). The worst was four times too high, in a perfect layer that left its fragments no free site, and 3 more layers gave no value. The 10 chances that a precursor reacts at a collision were 4.2 decades off, too high in 8, which misses, and is no better than guessing one value for all (rev-vdW-DF2 was 4.0 decades off, too high in 8, and misses). About half of those references are our estimates from the dose that saturates a face, whereas the calculation is for its best site. The 12 chances that H₂ or CH₄ reacts at a collision with a metal were 1.6 decades off, too high in 12, which passes (rev-vdW-DF2 was 1.0 decades off, too high in 10, and passes). The 43 full layers' densities were 27% off, which misses. On metals the outcome was right for 42 of 43 molecules that react on heating, and 18 of 27 that leave whole, which misses. Another 5 of its slowest cases hadn't ended. No rate was checked for a precursor of Mo, Ru or Hf, on a native oxide, or for any precursor on a layer. The SiO₂ slab isn't in its lowest form. The values here count from the slab as it was prepared, unless they say otherwise.", "definitions": "Energies are electronic ones, in eV, with no zero-point term. A binding energy, a top and a reaction energy count from the surface and the molecule apart, and are negative where they lie lower. A reaction's top is its highest saddle, or what stands in for one, and its products may lie higher still. Its barrier is that top above the whole molecule's bound state, as it's given. No barrier was searched between that state and the gas or a path's start, so the desorption barrier is taken as the binding's size. A reaction's values are those of the site where its path was followed, and its product may lie lower at another. A table of the fastest reaction's rates takes each method's own fastest at each temperature. But on a layer each reaction's way in from the gas was followed too, and gives the top where it's the harder step. A layer's loss counts from the intact layer, with any co-reactant apart. It's that of one of the better-held molecules, so a weaker one may go sooner, and the last ones later. A method that has no value for it is given r²SCAN+rVV10's in the fates. Those and the uptakes are a freshly dosed layer's, before any co-reactant. A star marks what is bound to the surface, and ·H a molecule or ligand that has taken up a hydrogen.", "rates": {"about": "Rates are by transition-state theory, from each named method's energies on r²SCAN+rVV10's structures, with a value for each temperature. The spread is the range of the methods' logarithms. rev-vdW-DF2 and optB88-vdW are close kin, so their agreement shows little. Gases are ideal, with their translation, rigid rotation, symmetry number and spin. Calculated vibrations are r²SCAN+rVV10's harmonic ones, of the whole molecule and of the surface's light atoms that it engages. A small imaginary one counts as real, and any under 50 cm⁻¹ is raised to that. Vibrations from the clean face are r²SCAN+rVV10's harmonic ones for the same sort of state without the inhibitor, so they leave out any entropy that crowding takes. Estimated vibrations come from a rule of ours, which turns a gas's rigid motions into soft vibrations and is fitted to calculated ones, so their prefactors are only typical ones. On 919 calculated states, most of them outside that fit, it misses the free energy's thermal part by 12% on average (about 13-fold in a rate at 280 °C), and by far more with bulky ligands, so it's shifted to match a like calculated state where there is one. For a bulky precursor that is bonded or reacting on an insulator's layer, that shift instead comes from fits of ours to how tightly its structure is held, made on about 4,000 calculated states. With each face left out in turn, they miss those states' thermal part by 5% on average (about threefold in a rate at 250 °C). They're less sure in the most crowded states, and at a top that is no saddle. On a conductor's layer the same fits are used, and are less sure, since they were made on insulators. They're corrected there by half of their mean miss on the clean face, for that precursor or else for others. Every site is taken to cover 0.2 nm², to match the calculated one, to ignore its neighbours and to trap each molecule that strikes it while it's empty. Desorption follows from that by detailed balance. “At once” marks a constant over kT/h, about 10¹³ s⁻¹, where this theory fails and no spread is given. A reaction's rate is how fast an unreacted site is converted for good, if that were its only reaction. A product can fall back until its by-product leaves, or until a further step uses it up, which is assumed to take a second. Only the time that a site spends unreacted is counted, so a rate can exceed that step's. A layer's group that leaves as a molecule counts as lost only once it's in the gas. An H atom that splits off an arriving molecule on a metal is assumed not to return. The rate includes the wait for a molecule, so it can't exceed the collisions, and methods that all reach that limit may still differ on the barrier. Tunnelling, other conformers and a weakly bound molecule's free gliding are left out, so the spread isn't the whole error. These are single steps on an ideal face, and not rates of growth.", "celsius": [150, 250, 350], "pressures_Pa": {"inhibitor": 100, "co-reactant": 100}}, "surfaces": {"Ru(0001)": {"is": "bare Ru(0001)", "work_function_eV": {"r²SCAN+rVV10": 5.15}}, "SiO₂": {"is": "amorphous SiO₂ with 4.1 OH per nm²", "note": "This is one patch of 1.5 nm² of one glass, whose sites differ from each other and from other patches'. It has strained small rings, and hollows about 5 Å deep.", "its_form_here": "These are the values of another form of the surface, 0.02 eV below the prepared one in r²SCAN+rVV10, to which it relaxed once a molecule was taken off.", "slab's_band_edges_from_the_vacuum_eV": {"r²SCAN+rVV10": {"highest_filled": -7.92, "lowest_empty": -1.73}, "HSE06-D3(BJ)": {"highest_filled": -8.86, "lowest_empty": -1.54}}}}, "precursor_on_the_clean_surfaces": {"Ru(0001)": {"doubts": ["Some of these results are doubtful; see the notes after them."], "whole_molecule": {"shortest_distances_Å": {"its Ru to the face's Ru": 2.38, "its C to the face's Ru": 2.14}, "its_most_stretched_bond": "Ru–C, by 91%", "bader_charge_of_the_bound_molecule_e": -0.54, "binding_energy_eV": {"r²SCAN+rVV10": -3.4, "rev-vdW-DF2": -2.82, "optB88-vdW": -2.79, "spread": "0.61 eV (18%)"}, "vibrations": "calculated", "desorption": {"log10_prefactor_per_second_at_250_C": 18.6, "log10_rate_constant_per_second": {"r²SCAN+rVV10": [-23.3, -15.2, -9.8], "rev-vdW-DF2": [-16.3, -9.6, -5.1], "optB88-vdW": [-16.0, -9.3, -4.9], "spread": [7.3, 5.9, 4.9]}}}, "fastest_reaction_by_r²SCAN+rVV10_at_250_C": {"equation": "Ru(PhEt)(Et-chd) → Ru(PhEt)* + Et-chd*", "doubts": ["Some of these results are doubtful; see the notes after them."], "sort": "scission of its Ru–Et-chd bond", "lengths_at_its_top_Å": {"Ru–C, parting": 2.86}, "bader_charge_of_the_gas's_atoms_at_its_end_e": -0.43, "reaction_energy_eV": {"r²SCAN+rVV10": -4.92, "rev-vdW-DF2": -4.2, "optB88-vdW": -4.24, "spread": "0.72 eV (15%)"}, "vibrations": "calculated", "log10_prefactor_per_second_at_250_C": 14.5, "notes_on_the_results": {"doubts": ["Its saddle is that of one stage of the reaction, and wasn't joined to the reactants and the product, so a higher one may lie on the way.", "On its path the molecule comes near its periodic image, so the values include that contact."]}}, "notes_on_the_results": {"doubts": ["The bound molecule comes within 2.3 Å of its periodic image, so its energy includes that contact.", "The bound molecule has a bond far longer than in the gas (Ru–C, by 91%), so it's only loosely called whole. Its binding, and the barriers that count from it, are those of a molecule that has already opened or partly come apart."]}}}, "inhibitor_on_the_clean_surfaces": {"Ru(0001)": {"whole_molecule": {"shortest_distances_Å": {"its N to the face's Ru": 2.35}, "its_most_stretched_bond": "Si–N, by 5%", "bader_charge_of_the_bound_molecule_e": 0.03, "binding_energy_eV": {"r²SCAN+rVV10": -1.45, "rev-vdW-DF2": -1.1, "optB88-vdW": -1.15, "spread": "0.35 eV (24%)"}, "vibrations": "calculated", "desorption": {"log10_prefactor_per_second_at_250_C": 18.7, "log10_rate_constant_per_second": {"r²SCAN+rVV10": [1.7, 5.0, 7.2], "rev-vdW-DF2": [5.9, 8.4], "optB88-vdW": [5.3, 7.9, 9.6]}}}, "fastest_reaction_by_r²SCAN+rVV10_at_250_C": {"equation": "SiMe₃(NMe₂) → C₅H₁₄NSi* + H*, by C–H scission", "doubts": ["Some of these results are doubtful; see the notes after them."], "sort": "scission of one of its C–H bonds", "lengths_at_its_top_Å": {"C–H, parting": 1.45}, "bader_charge_of_the_gas's_atoms_at_its_end_e": -0.6, "reaction_energy_eV": {"r²SCAN+rVV10": -2.25, "rev-vdW-DF2": -1.81, "optB88-vdW": -1.68, "spread": "0.57 eV (25%)"}, "vibrations": "calculated", "log10_prefactor_per_second_at_250_C": 12.0, "notes_on_the_results": {"doubts": ["Its reaction energy is that of a lower form of the product, to which no way was calculated."]}}, "other_reactions": [{"equation": "SiMe₃(NMe₂) → SiMe₃* + NMe₂*", "doubts": ["Some of these results are doubtful; see the notes after them."], "r²SCAN+rVV10": {"reaction_energy_eV": -2.14}, "notes_on_the_results": {"doubts": ["No path was found.", "On its path the molecule comes near its periodic image, so the values include that contact.", "Its reaction energy is that of a lower form of the product, to which no way was calculated."]}}]}, "SiO₂": {"cell": "1.45 nm², 101 atoms before the gas, 1×1 k-points and 540 eV", "whole_molecule": {"shortest_distances_Å": {"its N to the face's H": 1.61}, "its_most_stretched_bond": "Si–N, by 3%", "bader_charge_of_the_bound_molecule_e": 0.12, "binding_energy_eV": {"r²SCAN+rVV10": -1.08, "rev-vdW-DF2": -1.06, "optB88-vdW": -1.3, "HSE06-D3(BJ)": -1.18, "ωB97M-V": -1.06, "spread": "0.24 eV (22%)"}, "vibrations": "calculated", "desorption": {"log10_prefactor_per_second_at_250_C": 18.4, "log10_rate_constant_per_second": {"r²SCAN+rVV10": [6.5, 8.8, 10.3], "rev-vdW-DF2": [6.8, 9.0, 10.5], "optB88-vdW": [4.0, 6.7, 8.6], "HSE06-D3(BJ)": [5.4, 7.9, 9.6], "ωB97M-V": [6.9, 9.1, 10.6], "spread": [2.9, 2.4, 2.0]}}}, "fastest_reaction_by_r²SCAN+rVV10_at_250_C": {"equation": "O–H* + SiMe₃(NMe₂) → O–SiMe₃* + HNMe₂", "doubts": ["Some of these results are doubtful; see the notes after them."], "sort": "exchange of its NMe₂ with the face's O–H", "lengths_at_its_top_Å": {"O–H, parting": 2.16, "H–N, forming": 1.02, "Si–O, forming": 1.93}, "reaction_energy_with_the_by_product_in_the_gas_eV": {"r²SCAN+rVV10": -0.99, "rev-vdW-DF2": -0.92, "optB88-vdW": -1.02, "ωB97M-V": -1.0}, "desorption_barrier_of_the_by_product_eV": {"r²SCAN+rVV10": 0.51, "rev-vdW-DF2": 0.47, "optB88-vdW": 0.66, "HSE06-D3(BJ)": 0.54, "ωB97M-V": 0.54, "spread": "0.19 eV (37%)"}, "vibrations": "calculated", "log10_prefactor_per_second_at_250_C": 12.1, "notes_on_the_results": {"doubts": ["An approximate top stands in for its transition state, so its rate is rough.", "Its top is a saddle that a separate search of ours found, and wasn't converged again here."]}}}}, "inhibitor_layers": {"Ru(0001)": {"form": "a layer of SiC₅H₁₄N from SiMe₃(NMe₂), held by C–Ru and N–Ru bonds (SiMe₃(NMe₂) → SiC₅H₁₄N* + ½ H₂)", "molecules_in_the_cell": 3, "molecules_per_nm2": 1.9, "height_Å": 5.4, "bonds_to_the_face": {"C–Ru": {"for_each_molecule": 3.0, "mean_Å": 2.33}, "N–Ru": {"for_each_molecule": 1.0, "mean_Å": 2.34}}, "share_of_the_face_hidden_from_above": 0.8, "widest_opening_from_above_Å": 1.8, "widest_opening_with_one_missing_Å": 7.6, "energy_of_adding_the_first_eV": {"r²SCAN+rVV10": -1.65, "rev-vdW-DF2": -1.35, "optB88-vdW": -1.29, "spread": "0.36 eV (22%)"}, "loss_by_heat": {"equation": "C₅H₁₄NSi* → CH₂* + C₄H₁₂NSi*", "doubts": ["Only the scission of one of each molecule's Si–C bonds was searched. Its other bonds may part far sooner.", "Some of these results are doubtful; see the notes after them."], "reaction_energy_eV": {"r²SCAN+rVV10": -0.73, "rev-vdW-DF2": -0.68, "optB88-vdW": -0.59, "spread": "0.14 eV (19%)"}, "vibrations": "calculated and estimated", "log10_rate_of_crossing_its_top_per_molecule_per_second": {"r²SCAN+rVV10": [10.1, 10.6, 11.0], "rev-vdW-DF2": [10.3, 10.8, 11.1], "optB88-vdW": [9.4, 10.1, 10.5], "spread": [0.9, 0.7, 0.6]}, "notes_on_the_results": {"doubts": ["By r²SCAN+rVV10 at 250 °C its product mostly falls back, so its rate of crossing is an upper limit on its decomposing by this path.", "Another proposed path, which might be lower, came to nothing in DFT.", "In C₅H₁₄NSi* → CH₂* + C₄H₁₂NSi* nothing was followed to the gas. Its products were reached by no joined path, and may still lie far above their lowest places. So the molecule may decompose nearly as fast as it crosses that top.", "Its reaction energy is that of a lower form of the product, to which no way was calculated."]}}, "loss_by_H₂": {"equation": "C₅H₁₄NSi* + H₂ → SiMe₃(NMe₂) + H*", "doubts": ["Some of these results are doubtful; see the notes after them."], "reaction_energy_with_the_by_product_in_the_gas_eV": {"r²SCAN+rVV10": 0.61, "rev-vdW-DF2": 0.45, "optB88-vdW": 0.54, "spread": "0.16 eV (26%)"}, "vibrations": "calculated", "log10_rate_per_molecule_per_second": {"r²SCAN+rVV10": [-1.6, 2.5, 4.5], "rev-vdW-DF2": [1.6, 3.6], "optB88-vdW": [2.0, 3.4, 3.5]}, "notes_on_the_results": {"doubts": ["Its path passes through a minimum at -1.14 eV in r²SCAN+rVV10, and its rate includes the wait there, with another state's vibrations standing in for that minimum's.", "This is of H₂'s binding. The face has rearranged under the bound molecule, in that 2 of its Ru–C and 1 of its Ru–H bonds parted. The binding includes that, and no barrier to it was searched for.", "This is of H₂'s binding. The bound molecule has a bond far longer than in the gas (H–H, by 31%), so it's only loosely called whole.", "The layer is crowded, in that its weakest molecule gains 0.4 eV less than a lone one in r²SCAN+rVV10. Any one molecule's loss can relieve that, so a fast loss may only thin the layer."]}}}, "SiO₂": {"form": "a layer of SiC₃H₉ from SiMe₃(NMe₂), held by Si–O bonds, in place of some of the face's H (SiMe₃(NMe₂) + H* → SiC₃H₉* + C₂H₇N)", "molecules_in_the_cell": 4, "molecules_per_nm2": 2.8, "height_Å": 3.1, "bonds_to_the_face": {"Si–O": {"for_each_molecule": 1.0, "mean_Å": 1.67}}, "share_of_the_face_hidden_from_above": 0.79, "widest_opening_from_above_Å": 3.2, "widest_opening_with_one_missing_Å": 5.1, "face's_protons_left_in_the_cell": {"O–H": 2}, "energy_of_adding_the_first_eV": {"r²SCAN+rVV10": -1.06, "rev-vdW-DF2": -0.97, "optB88-vdW": -1.11, "HSE06-D3(BJ)": -1.12, "ωB97M-V": -1.06, "spread": "0.15 eV (14%)"}, "loss_by_heat": {"equation": "C₃H₉OSi* + H* → C₃H₁₀OSi", "doubts": ["Some of these results are doubtful; see the notes after them."], "reaction_energy_with_the_by_product_in_the_gas_eV": {"r²SCAN+rVV10": 2.16, "rev-vdW-DF2": 1.95, "optB88-vdW": 2.21, "HSE06-D3(BJ)": 2.31, "ωB97M-V": 2.17, "spread": "0.36 eV (17%)"}, "vibrations": "calculated and estimated", "log10_rate_per_molecule_per_second": {"r²SCAN+rVV10": [-5.6, -1.4, 1.1], "rev-vdW-DF2": [-3.7, -0.4, 1.9], "optB88-vdW": [-6.0, -1.5, 1.2], "HSE06-D3(BJ)": [-7.2, -2.5, 0.2], "ωB97M-V": [-5.7, -1.7, 0.8], "spread": [3.5, 2.1, 1.7]}, "notes_on_the_results": {"doubts": ["Its top has no imaginary vibration among the atoms that were moved, so it's very flat, or needs more of the face to move.", "A path with a saddle 0.28 eV lower was passed over, for its poorer product or its other stages.", "The step C₃H₉OSi* + H* → C₃H₁₀OSi uses up a cell's 2 remaining acidic H, so by itself it can take at most 2 of its 4 molecules, and only thins the layer.", "The layer is crowded, in that its weakest molecule gains 0.4 eV less than a lone one in r²SCAN+rVV10. Any one molecule's loss can relieve that, so a fast loss may only thin the layer."]}}, "loss_by_H₂": {"equation": "C₃H₉Si* + H₂ → C₃H₁₀Si + H*", "doubts": ["Some of these results are doubtful; see the notes after them."], "reaction_energy_with_the_by_product_in_the_gas_eV": {"rev-vdW-DF2": 1.13, "optB88-vdW": 1.4, "HSE06-D3(BJ)": 1.21, "ωB97M-V": 1.29}, "vibrations": "calculated", "log10_rate_per_molecule_per_second": {"rev-vdW-DF2": [-24.9, -19.4, -15.7], "optB88-vdW": [-25.6, -20.0, -16.1], "HSE06-D3(BJ)": [-25.7, -16.2], "ωB97M-V": [-27.4, -21.4, -17.4]}, "notes_on_the_results": {"doubts": ["The layer is crowded, in that its weakest molecule gains 0.4 eV less than a lone one in r²SCAN+rVV10. Any one molecule's loss can relieve that, so a fast loss may only thin the layer."]}}}}, "precursor_on_a_full_layer": {"Ru(0001)": {"note": "These take the layer as given, though r²SCAN+rVV10 doesn't show it to stay at 150 or 250 or 350 °C.", "cell": "1.57 nm², with 163 atoms in the slab and its layer, 2×2 k-points and a cutoff of 510 eV", "not_searched": ["No attack on the inhibitor was searched, since none of the usual sorts suits it and this precursor."], "whole_molecule": {"shortest_distances_Å": {"its H to an inhibitor's H": 2.23}, "height_of_its_Ru_above_the_undisturbed_layer's_highest_heavy_atom_Å": 2.5, "bader_charge_of_the_bound_molecule_e": 0.0, "binding_energy_eV": {"r²SCAN+rVV10": -0.78, "rev-vdW-DF2": -0.66, "optB88-vdW": -0.95, "spread": "0.29 eV (37%)"}, "vibrations": "estimated", "desorption": {"log10_prefactor_per_second_at_250_C": 19.1, "log10_rate_constant_per_second": {"r²SCAN+rVV10": [11.1, 12.7, "at once"], "rev-vdW-DF2": [12.5, "at once", "at once"], "optB88-vdW": [9.1, 11.0, 12.3], "spread": [3.4, null, null]}}}}, "SiO₂": {"note": "These take the layer as given, though r²SCAN+rVV10 doesn't show it to stay at 350 °C.", "cell": "1.45 nm², with 149 atoms in the slab and its layer, 1×1 k-points and a cutoff of 540 eV", "not_searched": ["No attack on the inhibitor was searched, since none of the usual sorts suits it and this precursor.", "The clean face's reaction O–H* + Ru(PhEt)(Et-chd) → O–Ru(Et-chd)(PhEt·H)* wasn't searched here."], "whole_molecule": {"shortest_distances_Å": {"its H to the face's O": 2.52}, "height_of_its_Ru_above_the_undisturbed_layer's_highest_heavy_atom_Å": 1.8, "bader_charge_of_the_bound_molecule_e": 0.0, "binding_energy_eV": {"r²SCAN+rVV10": -0.75, "rev-vdW-DF2": -0.66, "HSE06-D3(BJ)": -0.79, "ωB97M-V": -0.89}, "vibrations": "estimated", "desorption": {"log10_prefactor_per_second_at_250_C": 19.1, "log10_rate_constant_per_second": {"r²SCAN+rVV10": [11.4, 12.9, "at once"], "rev-vdW-DF2": [12.6, "at once", "at once"], "optB88-vdW": [8.4, 10.5, 11.8], "HSE06-D3(BJ)": [11.0, 12.5, "at once"], "ωB97M-V": [9.8, 11.6, 12.8], "spread": [4.2, null, null]}}}, "fastest_reaction_by_r²SCAN+rVV10_at_250_C": {"doubts": ["Its way in between the inhibitors wasn't followed all the way from the gas, and may have a higher point.", "Some of these results are doubtful; see the notes after them."], "sort": "loss of its Et-chd to the gas", "lengths_at_its_top_Å": {"Ru–C, parting": 4.41, "Ru–O, forming": 2.02}, "reaction_energy_with_the_by_product_in_the_gas_eV": {"r²SCAN+rVV10": 1.66, "rev-vdW-DF2": 1.81, "optB88-vdW": 1.45, "HSE06-D3(BJ)": 1.65, "ωB97M-V": 1.41, "spread": "0.40 eV (24%)"}, "vibrations": "estimated", "log10_prefactor_per_second_at_250_C": 12.8, "notes_on_the_results": {"doubts": ["A constrained structure stands in for its transition state, so its rate is rough.", "Its top is a structure with its bonds held at the far end of the learned potential's path, which was still rising there.", "A bond is held shorter in its top than in its product, which may raise that top.", "The path was still rising at its top, so the true one may be higher, unless that rise was only the springs' strain.", "In the learned potential its products didn't keep the equation's bonds while they lay together on the surface, so only their energy apart is given.", "Other bonds changed too, or an inhibitor was pushed up, and the energies include that."]}}, "other_reactions": [{"equation": "O–H* + Ru(PhEt)(Et-chd) → O–Ru(PhEt)(Et-chd·H)*", "doubts": ["Its way in between the inhibitors wasn't followed all the way from the gas, and may have a higher point.", "Some of these results are doubtful; see the notes after them."], "r²SCAN+rVV10": {"reaction_energy_eV": 2.08}, "notes_on_the_results": {"doubts": ["At 250 °C its product mostly falls back.", "Its saddle wasn't followed down to the reactants and the products."]}}]}}, "precursor_on_a_layer_with_one_molecule_missing": {"Ru(0001)": {"note": "These take the layer as given, though r²SCAN+rVV10 doesn't show it to stay at 150 or 250 or 350 °C.", "cell": "1.57 nm², with 142 atoms in the slab and its layer, 2×2 k-points and a cutoff of 510 eV", "not_searched": ["No attack on the inhibitor was searched, since none of the usual sorts suits it and this precursor."], "whole_molecule": {"shortest_distances_Å": {"its Ru to the face's Ru": 2.69, "its C to the face's Ru": 2.15}, "height_of_its_Ru_above_the_undisturbed_layer's_highest_heavy_atom_Å": -2.3, "bader_charge_of_the_bound_molecule_e": -0.71, "binding_energy_eV": {"r²SCAN+rVV10": -1.73, "rev-vdW-DF2": -1.19, "optB88-vdW": -1.22, "spread": "0.54 eV (31%)"}, "vibrations": "estimated", "desorption": {"log10_prefactor_per_second_at_250_C": 21.7, "log10_rate_constant_per_second": {"r²SCAN+rVV10": [1.6, 5.5, 8.1], "rev-vdW-DF2": [8.1, 10.7, 12.5], "optB88-vdW": [7.8, 10.4, 12.2], "spread": [6.5, 5.2, 4.4]}}}}, "SiO₂": {"note": "These take the layer as given, though r²SCAN+rVV10 doesn't show it to stay at 350 °C.", "cell": "1.45 nm², with 137 atoms in the slab and its layer, 1×1 k-points and a cutoff of 540 eV", "not_searched": ["No attack on the inhibitor was searched, since none of the usual sorts suits it and this precursor.", "The clean face's reaction O–H* + Ru(PhEt)(Et-chd) → O–Ru(Et-chd)(PhEt·H)* wasn't searched here."], "whole_molecule": {"shortest_distances_Å": {"its H to the face's Si": 3.06}, "height_of_its_Ru_above_the_undisturbed_layer's_highest_heavy_atom_Å": 1.3, "bader_charge_of_the_bound_molecule_e": 0.0, "binding_energy_eV": {"r²SCAN+rVV10": -0.86, "rev-vdW-DF2": -0.78, "optB88-vdW": -1.15, "HSE06-D3(BJ)": -0.94, "ωB97M-V": -0.97, "spread": "0.37 eV (43%)"}, "vibrations": "estimated", "desorption": {"log10_prefactor_per_second_at_250_C": 19.1, "log10_rate_constant_per_second": {"r²SCAN+rVV10": [10.2, 11.9, 13.0], "rev-vdW-DF2": [11.2, 12.7, "at once"], "optB88-vdW": [6.7, 9.1, 10.7], "HSE06-D3(BJ)": [9.2, 11.1, 12.4], "ωB97M-V": [8.8, 10.8, 12.1], "spread": [4.5, 3.6, null]}}}, "fastest_reaction_by_r²SCAN+rVV10_at_250_C": {"equation": "O–H* + Ru(PhEt)(Et-chd) → O–Ru(PhEt)(Et-chd·H)*", "doubts": ["Some of these results are doubtful; see the notes after them."], "sort": "addition of the face's O–H to its Et-chd ligand and its Ru", "lengths_at_its_top_Å": {"O–H, parting": 1.7, "H–C, forming": 1.38, "Ru–O, forming": 3.27}, "reaction_energy_eV": {"r²SCAN+rVV10": -0.19, "rev-vdW-DF2": 0.03, "optB88-vdW": -0.47, "HSE06-D3(BJ)": -0.01, "ωB97M-V": -0.3, "spread": "0.50 eV (263%)"}, "vibrations": "estimated", "log10_prefactor_per_second_at_250_C": 12.7, "notes_on_the_results": {"doubts": ["By r²SCAN+rVV10 at 250 °C its product mostly falls back, so its rate rests on the assumed further step, and would be higher if that is quicker."]}}}}, "comparison": {"about": "These are calculated steps on ideal slabs, and no forecast of whether or where a film grows, even where the methods agree. A rule that we built on such steps called 22 of 50 published cases of selective deposition rightly (44%), where always saying “no selectivity” gets 25. What follows comes from the same states as the rates above. The precursor's uptake is how often an empty site gains it for at least a second. Where the bound molecule stays that long, every collision is assumed to count, less any that a calculated saddle before that state turns back. Otherwise it's the collisions times the chance of its likeliest reaction that leaves its central atom there. It has a range where a product can fall back or carry that atom off, or where the whole molecule, if it ignored its neighbours, would fill most sites but leaves within a second, as the further step that uses that state up takes a second or no time. Where r²SCAN+rVV10 has a by-product leave within that second, its calculated exit is the further step, and gives no range. By our own criterion the inhibitor stays where a lone molecule takes the layer's form within 100 s at 100 Pa, and then can't return to the gas within a second. A form that loses an H to a metal, or an acidic one to a bare metallic nitride's N or a metal's adsorbed O (whose hop to the metal is assumed), stays instead unless it's over 0.2 eV uphill in free energy, with that H adsorbed or gone as H₂ at 0.1 Pa, and always where we lack the H's energy. The layer is then taken to be complete, unless heat removes one of its molecules, or takes one over the top of a scission on a metal (other than a β hydrogen's), within a second, which may only thin it, and the precursor then has no rate. Nor has it where a form that wouldn't last crosses such a top, or loses one of two fragments other than H, sooner than it returns to the gas. Otherwise, where no form stays the surface is taken to be clean, though a few molecules may still break there, and where only another form does, whose layer wasn't calculated, the precursor has no rate. A layer is full by our own cut-off on what a further molecule gains, and a missing molecule's site is as it was before the inhibitor came. Further bonds, cross-links and reactions of a molecule's leftover ligands are left out, and only a few sorts of loss were searched. A form that has given off a by-product is assumed not to return, though on a hydroxylated oxide it might, by taking a neighbouring OH's proton.", "the_inhibitor's_fate": {"Ru(0001)": {"note": "These leave out a possible way of decomposing, which wasn't searched.", "r²SCAN+rVV10": ["thins or decomposes", "thins or decomposes", "thins or decomposes"], "rev-vdW-DF2": ["thins or decomposes", "thins or decomposes", "thins or decomposes"], "optB88-vdW": ["thins or decomposes", "thins or decomposes", "thins or decomposes"]}, "SiO₂": {"r²SCAN+rVV10": ["stays", "stays", "is thinned by heat"], "rev-vdW-DF2": ["stays", "stays", "is thinned by heat"], "optB88-vdW": ["stays", "stays", "is thinned by heat"], "HSE06-D3(BJ)": ["stays", "stays", "is thinned by heat"], "ωB97M-V": ["stays", "stays", "is thinned by heat"]}}, "log10_of_the_precursor's_uptake_on_Ru(0001)_over_that_on_SiO₂": {"without the inhibitor": {"r²SCAN+rVV10": ["0.0 to 4.4", "0.2 to 7.4", "0.9 to 8.5"], "rev-vdW-DF2": ["0.5 to 6.6", "1.4 to 9.2", "2.1 to 9.3"], "optB88-vdW": [0.9, "0.0 to 4.6", "0.0 to 5.8"], "spread": [5.7, 4.6, 3.5]}}, "at_250_C": {"the inhibitor": "By r²SCAN+rVV10, on Ru(0001) the inhibitor thins or decomposes, and on SiO₂ it stays. On Ru(0001) heat breaks up a better-held molecule of the layer in very roughly 10^-11 s (C₅H₁₄NSi* → CH₂* + C₄H₁₂NSi*, -0.7 eV), though its fragments may rejoin. What that leaves can differ from the calculated gap. On Ru(0001) H₂ removes a better-held molecule of the layer in about 10^-3 s (C₅H₁₄NSi* + H₂ → SiMe₃(NMe₂) + H*, +0.6 eV), which may only thin it, as it's crowded. What that leaves can differ from the calculated gap. On SiO₂ the inhibitor's own barrier is rough, as its top is no saddle. On SiO₂ heat removes a better-held molecule of the layer in very roughly 10^1 s (C₃H₉OSi* + H* → C₃H₁₀OSi, +2.2 eV), but that uses up the acidic H, and so only thins it. What that leaves can differ from the calculated gap. On SiO₂ one more molecule would still lower the free energy, by about 0.5 eV. On SiO₂ our full layer is denser than most measured trimethylsilyl layers on silica, so a real one may block far less.", "without the inhibitor": "By r²SCAN+rVV10, on Ru(0001) the precursor binds by 3.4 eV and stays, and is assumed to be taken up at every collision, which is an upper limit, as any barrier on its way in is left out. On Ru(0001) its bound state already has a bond far longer than in the gas, and so is partly reacted. On SiO₂ the precursor is taken up by reacting (O–H* + Ru(PhEt)(Et-chd) → O–Ru(PhEt)(Et-chd·H)*), at very roughly 10^-3 s⁻¹, or at very roughly 10^4 s⁻¹ if that product, which can fall back, is used up at once. On SiO₂ the top is approximate, so the rate is rough. On SiO₂ part of that reaction's way has no calculated top, so the rate may be too high. On SiO₂ that reaction may have an easier way than the one that is given, so the rate may be too low. Its calculated uptake is left undecided between the two by r²SCAN+rVV10 and optB88-vdW, but at least tenfold faster on Ru(0001) by rev-vdW-DF2."}}}